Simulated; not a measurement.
{"formula": "MgCr2O(PO4)2", "space_group": "Pnma", "property": "orbital make-up of the electronic states", "method": {"name": "r²SCAN+U (U = 1 eV on Cr), with Löwdin's projections of the states", "program": "our DFT code", "known_error": "In our tests on eleven compounds of Cr to Ni, VASP's U, which acts on other orbitals than our DFT code's, gave the d states 1 to 9 points more of the valence edge, in one made the lowest empty state another band's, and moved the d states' centre up by up to 0.4 eV and the anion's p down by up to 0.6 in the five where those were compared, while another choice of orbitals often changes a share by 10 to 60% of itself."}, "notes": ["Our DFT code projects the states on free atoms' orbitals, made orthogonal by Löwdin's method, and our own script averages over energy, so counts and shares are approximate.", "A shell's centre is the mean energy of the middle 80% of its filled states, over all its element's atoms, and its marks are the means around their 10% and 90% points. Its count includes its share of the bonds, so a formally empty shell has one too.", "What a shell has below the lowest energy that is counted, as in the 2s bands of N, O and F, is left out, so its count can be short.", "Energies are from the valence-band top, and states are counted down to −12 eV. A shell may have gaps between its marks, so its centre is a mean and needn't be a level. Weight in a distant band can pull a mark far out, and the centre too.", "The U lowers the filled states of the shell that it acts on and raises the empty ones, so these figures depend on its size.", "The shares of the highest filled and the lowest empty state are means over any states that are degenerate with them. Those within 0.3 eV can differ, since a flatter band nearby can outweigh that state.", "The rest of the states lies in shells that aren't named, such as most elements' outer s, or in no orbital, as between the atoms. Most metals' empty p shells aren't projected on, so their neighbours' counts and shares take in part of that weight.", "The remaining notes are on the crystal's structure and ground state.", "In our tests on oxides, the gap in r²SCAN with a U missed measured ones by 0.5 eV on average, and was about as often too wide as too narrow.", "r²SCAN+U can choose the wrong magnetic order, or give one to a crystal that really has none."], "caution": "The crystal's structure or ground state is in some doubt; see the notes after the results.", "structure": {"cell": {"a": 13.967, "b": 6.223, "c": 7.086}, "sites": [["Mg", "4c", 0.2216, 0.25, 0.0833], ["Cr", "4a", 0, 0, 0], ["Cr", "4c", 0.1241, 0.25, 0.6415], ["P", "4c", 0.3087, 0.25, 0.6112], ["P", "4c", 0.4257, 0.25, 0.1309], ["O", "4c", 0.0021, 0.25, 0.5153], ["O", "4c", 0.056, 0.25, 0.8723], ["O", "4c", 0.2364, 0.25, 0.4469], ["O", "4c", 0.2456, 0.25, 0.7916], ["O", "4c", 0.4733, 0.25, 0.3297], ["O", "8d", 0.1321, 0.5396, 0.1105], ["O", "8d", 0.1444, 0.5611, 0.6201]], "relaxed_in": "r²SCAN+U (U = 1 eV on Cr)", "starting_structure": "a calculated one from the Materials Project"}, "values": {"filled_shells": {"Cr 3d": {"electrons_per_atom": 4.0, "centre_eV": -2.88, "lower_mark_eV": -6.6, "upper_mark_eV": -0.8}, "P 3p": {"electrons_per_atom": 1.0, "centre_eV": -7.03, "lower_mark_eV": -8.1, "upper_mark_eV": -4.0}, "O 2p": {"electrons_per_atom": 5.1, "centre_eV": -4.65, "lower_mark_eV": -8.0, "upper_mark_eV": -2.1}}, "shares_within_0.3_eV_of_the_valence_band_top_percent": {"O 2p": 50, "Cr 3d": 44, "the rest": 6}, "shares_within_0.3_eV_of_the_conduction_band_bottom_percent": {"Cr 3d": 72, "O 2p": 15, "P 3p": 1, "the rest": 12}, "shares_of_the_highest_filled_state_percent": {"O 2p": 50, "Cr 3d": 43, "the rest": 6}, "shares_of_the_lowest_empty_state_percent": {"Cr 3d": 74, "O 2p": 10, "the rest": 16}, "other_spins_edge_below_the_valence_band_top_eV": 1.6, "other_spins_edge_above_the_conduction_band_bottom_eV": 0.62, "top_and_bottom_have_opposite_spins": false}, "ground_state": {"method": "r²SCAN+U", "program": "our DFT code", "energy_above_hull_meV_per_atom": 40, "magnetic_order": "ferromagnetic", "kind_of_order_is_decided_in_this_method": false}, "notes_on_the_results": {"notes": ["The remaining notes are on the crystal's structure and ground state.", "The magnetic order is undecided, since the lowest states are too close to rank with confidence."]}, "run_times": {"this_property": ["Our DFT code, r²SCAN+U single point with density of states (56 atoms, 48 k-points, 288-point k-mesh for the density of states, spin-polarised): 14 min on 16 vCPUs (AMD EPYC)."]}}